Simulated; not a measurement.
{"formula": "ZnInAlTeSe3", "space_group": "P1", "property": "lattice thermal conductivity", "of": {"temperature_K": 300}, "method": {"name": "the phonons' Boltzmann equation with three-phonon, four-phonon and isotope scattering, and wave-like tunnelling between branches, on forces from r²SCAN+rVV10", "program": "The DFT code, phono3py 4.13 and FourPhonon 1.3, with our own scripts for the force constants", "known_error": "In our test of r²SCAN near 300 K on 44 crystals that are bonded in three dimensions, it lay typically 13% above single crystals' measured values and 50% above polycrystals', and one in ten was off by a factor of 2."}, "notes": ["In and Al are ordered here on sites with like surroundings, over which a real sample may mix them at random. The conductivity is the ordered model's. Scattering by disorder is left out, so the disordered alloy's may be several times lower, above all where it mixes unlike masses.", "The conductivity is a mean over directions, for the perfect lattice as it is at 0 K, whether or not that survives to this temperature.", "The force constants were fitted to the forces in 296 randomly displaced supercells, with Born charges found by perturbation theory with r²SCAN.", "The strongest bonds set the cubic forces' share, which says little of a loosely held atom.", "The carriers' medians are weighted by the heat that each mode carries, and that of the free path needn't be the product of the other two. These medians follow whichever modes still carry the heat, so more scattering can raise them.", "Branches are counted from the lowest at each wavevector.", "The phonons' mesh has 1,521 wavevectors, and a listed mode's share of the heat is that of all its equivalent wavevectors together. The modes nearest Γ also stand for the longer waves that the mesh misses, so their shares, and those of the lowest frequencies, depend on the mesh.", "Tunnelling between branches is in the conductivity, and is left out of the shares of the heat and of the medians.", "The grains' walls are taken to scatter every phonon.", "An element's sites are numbered in the order in which the structure lists them.", "Wavevectors q are in the reciprocal axes of the conventional cell.", "The values leave out spin–orbit coupling.", "The remaining notes are on the crystal's structure and ground state.", "The gap in r²SCAN+rVV10 is typically 20 to 30% too narrow, by our tests."], "values": {"conductivity_W_per_m_K": 5.6, "conductivity_by_axis_W_per_m_K": {"a": 5.7, "b": 5.6, "c": 6.0}, "principal_conductivities_W_per_m_K": [4.9, 5.3, 6.5], "isotopically_pure_conductivity_W_per_m_K": 5.7, "conductivity_in_100_nm_grains_W_per_m_K": 3.0, "frequency_below_which_heat_is_carried_in_100_nm_grains_cm-1": {"50%": 43, "90%": 81}, "percent_of_heat_by_the_lowest_three_branches_in_100_nm_grains": 76, "lattice_thermal_diffusivity_mm2_per_s": 3.8, "isochoric_heat_capacity_MJ_per_m3_K": 1.45, "heat_carriers": {"median_free_path_nm": 87, "median_speed_km_per_s": 1.9, "median_lifetime_ps": 41, "percent_of_heat_capacity_that_carries_half_the_heat": 1.2}, "frequency_below_which_heat_is_carried_cm-1": {"50%": 34, "90%": 70}, "percent_of_heat_by_frequency_cm-1": {"0 to 10": 4, "10 to 20": 18, "20 to 30": 18, "30 to 40": 21, "40 to 50": 17, "50 to 60": 7, "60 to 70": 5, "70 to 80": 4, "80 to 90": 2, "over 90": 4}, "percent_of_heat_by_branch": {"1": 35, "2": 28, "3": 23, "4": 3, "5": 3, "6": 3, "7 to 21": 5}, "modes_that_carry_the_most_heat": [{"branch": 3, "at": "q = (1/13, 0, 0)", "equivalent_wavevectors": 2, "frequency_cm-1": 18, "speed_km_per_s": 3.7, "lifetime_ps": 140, "percent_of_heat": 1.7}, {"branch": 1, "at": "q = (1/13, 0, 0)", "equivalent_wavevectors": 2, "frequency_cm-1": 9, "speed_km_per_s": 2.3, "lifetime_ps": 360, "percent_of_heat": 1.7}, {"branch": 3, "at": "q = (0, 1/13, 0)", "equivalent_wavevectors": 2, "frequency_cm-1": 17, "speed_km_per_s": 3.5, "lifetime_ps": 150, "percent_of_heat": 1.6}, {"branch": 1, "at": "q = (0, 1/13, 0)", "equivalent_wavevectors": 2, "frequency_cm-1": 10, "speed_km_per_s": 2.3, "lifetime_ps": 320, "percent_of_heat": 1.6}, {"branch": 3, "at": "q = (1/13, 0, −1/9)", "equivalent_wavevectors": 2, "frequency_cm-1": 24, "speed_km_per_s": 3.8, "lifetime_ps": 79, "percent_of_heat": 1.1}, {"branch": 3, "at": "q = (0, 1/13, −1/9)", "equivalent_wavevectors": 2, "frequency_cm-1": 24, "speed_km_per_s": 3.8, "lifetime_ps": 74, "percent_of_heat": 1.1}, {"branch": 3, "at": "q = (0, 0, 1/9)", "equivalent_wavevectors": 2, "frequency_cm-1": 22, "speed_km_per_s": 3.5, "lifetime_ps": 94, "percent_of_heat": 1.1}, {"branch": 3, "at": "q = (1/13, −1/13, 0)", "equivalent_wavevectors": 2, "frequency_cm-1": 23, "speed_km_per_s": 3.5, "lifetime_ps": 90, "percent_of_heat": 0.9}], "heat_capacity_weighted_anharmonic_linewidth_percent_of_frequency": 0.87, "cubic_forces_at_classical_thermal_displacements_percent_of_harmonic": 19, "four_phonon_percent_of_heat_carrying_phonons_scattering": 8, "tunnelling_percent_of_conductivity": 1}, "structure": {"cell": {"a": 5.679, "b": 5.689, "c": 7, "alpha": 112.79, "beta": 113.14, "gamma": 90.7}, "sites": [["Zn", "1a", 0, 0, 0], ["In", "1a", 0.2275, 0.7398, 0.4872], ["Al", "1a", 0.4854, 0.516, 0.0021], ["Te", "1a", 0.6385, 0.1592, 0.73], ["Se", "1a", 0.1011, 0.6071, 0.7556], ["Se", "1a", 0.3877, 0.3604, 0.2429], ["Se", "1a", 0.8361, 0.891, 0.2421]], "relaxed_in": "r²SCAN+rVV10", "starting_structure": "a calculated one from the Open Quantum Materials Database"}, "ground_state": {"method": "r²SCAN+rVV10", "program": "dft", "energy_above_hull_meV_per_atom": 33, "magnetic_order": "none"}, "notes_on_the_results": {"notes": ["The direction of the lowest principal value lies 37° from the normal to b and c.", "The conductivity would be 10% higher without four-phonon scattering, and unchanged in the relaxation-time approximation.", "Our own correction for the longest sound waves, which phono3py's mesh samples poorly, gives 11% of the conductivity.", "By the fitted force constants, the lowest optical mode at Γ is 68 cm⁻¹, with 33% of its kinetic energy on Se (13% on Se3 and 13% on Se2), 27% on Zn, 20% on In and 18% on Te; and the lowest mode of the waves that double the cell, at q = (1/2, 1/2, 0), is 38 cm⁻¹, with 35% of its kinetic energy on In, 29% on Te and 25% on Se (17% on Se1). Under 40 cm⁻¹ the fit can be off by tens of cm⁻¹, and can hide a weak instability. A mode can be low because its atoms are heavy, so these shares needn't show which atom is held most loosely.", "A separate calculation of its harmonic spectrum, by frozen waves, found no imaginary mode at its own wavevectors."]}, "run_times": {"this_property": ["Drawing of randomly displaced supercells: 2 s on 4 vCPUs (Intel Xeon).", "r²SCAN+rVV10 single point, 222 runs: from 6 s (21 atoms, 18 k-points) to 20 s (35 atoms, 12 k-points) on 16 vCPUs, summing to 43 min.", "r²SCAN+rVV10 single point, 78 runs: from 16 s (21 atoms, 9 k-points) to 28 s (28 atoms, 2×2×2 k-mesh) on 4 vCPUs, summing to 27 min.", "r²SCAN DFPT permittivity and Born charges with their ground state (7 atoms, 96 k-points, 294-point k-mesh for the density and further k-points of its own for the field's response): 2.1 min on 16 vCPUs (AMD EPYC).", "phono3py and FourPhonon, phonon Boltzmann transport with three-phonon scattering and randomly sampled four-phonon processes, after a fit of force constants to given forces (7 atoms, 1,521 three-phonon q-points): 10 min on 16 vCPUs (AMD EPYC).", "Together these used 17 vCPU-hours."]}}